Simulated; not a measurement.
{"formula": "Ce4PuS10", "space_group": "I4/m", "property": "refractive index and optical absorption", "method": {"name": "r²SCAN by independent particles, moved to HSE06's gap, without excitons, local fields, phonons or spin–orbit coupling", "program": "dft", "known_error": "We have no test on magnets, and in our tests on 54 other crystals with direct gaps over 1.2 eV, it missed the refractive index measured below the gap by 3% on average."}, "notes": ["Spin–orbit coupling, which is left out, splits a partly filled f shell, and may change the gap and this spectrum markedly.", "The onsets share the error of HSE06's gap. We have no test on such magnets, and in our tests on four magnetic dioxides of actinides HSE06 missed the measured gap by 0.3 eV on average.", "The remaining notes are on the crystal's structure and ground state.", "r²SCAN leaves the 4f electron of trivalent Ce at the Fermi level, which can make an insulator a metal. A partly filled 4f shell has several states in r²SCAN, and a calculation can end in one that is up to 0.1 eV per atom above the lowest.", "A partly filled 5f shell has several states in r²SCAN, and a calculation can end in one that is up to 0.1 eV per atom above the lowest, with another gap and another ranking of the magnetic orders.", "r²SCAN puts the filled 5f levels of plutonium too high and the empty ones too low, so the real gap may be much wider than r²SCAN's.", "r²SCAN can choose the wrong magnetic order, or give one to a crystal that really has none."], "caution": "Some of these results are doubtful; see the notes after them.", "values": {"refractive_index_at_long_wavelengths": 3.23, "electronic_permittivity": 10.4, "refractive_index_at_589_nm": 4.95, "refractive_index_at_589_nm_by_polarisation": {"across c": 4.98, "along c": 4.89}, "birefringence_at_long_wavelengths": 0.023, "birefringence_at_589_nm": 0.095, "abbe_number": null, "onset_of_direct_absorption_at_1_per_μm_eV": 1.74, "onset_above_band_gap_eV": 0.19, "onset_of_direct_absorption_at_10_per_μm_eV": 1.96, "direct_absorption_at_589_nm_per_μm": 24, "efficiency_of_an_ideal_solar_cell_0.5_μm_thick_by_direct_absorption_percent": 24.8}, "structure": {"cell": {"a": 10.319, "c": 6.577}, "sites": [["Ce", "8h", 0.2003, 0.3996, 0], ["Pu", "2a", 0, 0, 0], ["S", "4d", 0, 0.5, 0.25], ["S", "16i", 0.0993, 0.1977, 0.2487]], "relaxed_in": "r²SCAN", "starting_structure": "a calculated one from the Alexandria database"}, "ground_state": {"method": "r²SCAN", "program": "dft", "energy_above_hull_meV_per_atom": 43, "magnetic_order": "antiferromagnetic", "kind_of_order_is_decided_in_this_method": false}, "notes_on_the_results": {"notes": ["Every transition is moved up by 0.81 eV, which makes the least direct gap 1.55 eV, as in HSE06. That is also its band gap.", "The transition across r²SCAN's least direct gap is forbidden or nearly so: its Kane energy 2|p|²/m is under 0.01 eV. The first transition at that point whose mean Kane energy is 1 eV or more lies 0.99 eV higher.", "The polarisations' onsets lie close together: their spread, from where one reaches 1 per μm to where all do, is 0.06 eV.", "Up to 9 eV, the mean ε₂, smoothed by 0.1 eV, has peaks of 18 at 2.3 eV, 9.6 at 3.3 eV, 7.1 at 5.3 eV and 11 at 7.9 eV.", "Light of 589 nm lies above the direct gap, so the index there is the real part of a complex one, which we haven't tested and which can change fast with the wavelength. The mean index doesn't rise from 656 nm to 486, where it is 4.43 and 2.95, so it has no Abbe number.", "Sunlight (AM1.5G) offers 27.4 mA/cm² above the band gap of 1.55 eV, of which a film 500 nm thick on a mirror, with no reflection at its front, absorbs 21.7. With only the radiative loss of a perfect absorber with that gap, a film's efficiency would be 24.8%. That is as uncertain as the absorption near the edge.", "The shift exceeds the gap that it corrects, so the strength of the absorption near the edge is uncertain. Where that absorption is strong, the index is uncertain too, even at long wavelengths. In a magnet one shift for all transitions is crude, and those within an ion's own shell, which colour many such crystals, are missing. With Pu, spin–orbit coupling could lower the edge by anything from almost nothing to about 1.2 eV, and no value from this spectrum is corrected for that. If p, d or f levels of Pu form a band edge, spin–orbit coupling mixes them, which can brighten a weak or forbidden transition, though not one that parity forbids. r²SCAN misplaces the f levels of Ce and Pu, so the transitions from or to them are unreliable.", "The order of its spins splits polarisations that the given structure makes alike, so the spread of the onsets is unsure, and the birefringence may owe something to that order.", "The remaining notes are on the crystal's structure and ground state.", "The ground state's moments on plutonium are the spins alone, without the orbital moments that spin–orbit coupling brings. The real moments on plutonium, and their order, may be quite different, or they may vanish.", "The magnetic order is undecided, since the orders that were compared may have ended in different structures or states.", "Its Ce comes out tetravalent, with no moment, which is doubtful in a compound without N, O, F or Cl: in our tests Ce was trivalent in all 30 such compounds that had a gap and a measured structure, though most of their formulas ask for that. So the real crystal, if it exists, may have moments on Ce, and then a narrower gap or none, whatever the method's usual error."]}, "run_times": {"this_property": ["HSE06 single point with band energies (30 atoms, 12 k-points, bands at 6 k-points, spin-polarised): 26 min on 32 vCPUs (AMD EPYC).", "PBEsol+U single point, with its SCF unconverged, 2 runs (30 atoms, 6 k-points, spin-polarised): 12 to 16 min each on 4 vCPUs.", "PBEsol+U single point (30 atoms, 6 k-points, spin-polarised): 5.5 min on 16 vCPUs (AMD EPYC).", "PBEsol+U single point (30 atoms, 6 k-points, spin-polarised): 27 s on 4 vCPUs (AMD EPYC).", "PBEsol+U search for the lowest filling of the orbitals (30 atoms, 6 k-points, spin-polarised, light settings): 3.1 min on 4 vCPUs (AMD EPYC).", "HSE06 single point with band energies, with its SCF unconverged, 2 runs (30 atoms, 12 k-points, bands at 6 k-points, spin-polarised): 3.9 to 6.3 min each on 32 vCPUs (AMD EPYC).", "r²SCAN single point with independent-particle optics, with its SCF unconverged, 2 runs (30 atoms, 96 k-points, spin-polarised): 12 min (249 empty bands) and 17 min (1 k-point for the optics, 164 empty bands) on 16 vCPUs (Intel Xeon).", "r²SCAN single point with independent-particle optics, 2 runs (30 atoms, 96 k-points, spin-polarised): 27 min (1 k-point for the optics, 164 empty bands) and 2.0 h (249 empty bands, k·p interpolation between the k-points) on 32 vCPUs.", "Together these used 110 vCPU-hours."]}}